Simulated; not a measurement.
{"formula": "Tl3Cd2I7", "space_group": "Pbam", "property": "effective masses", "method": {"name": "r²SCAN+rVV10 without spin–orbit coupling or phonons, as the bare bands' conductivity masses, averaged over each edge's carriers at 300 K", "program": "The DFT code and BoltzTraP2 26.3.1", "known_error": "In our tests against HSE06 with spin–orbit coupling, r²SCAN's mean masses were 8% off for the electrons of 12 semiconductors and 13% off for the holes of nine, which were mostly too light."}, "notes": ["A carrier's mass is the harmonic mean over directions.", "The distance to the next band is the least at one k-point, among the states within 0.1 eV of the edge.", "Spin–orbit coupling on its heavy atoms can change the masses markedly.", "Spin–orbit coupling splits a degenerate valence top, and can make the holes' density-of-states mass lighter.", "Coordinates of k are in the reciprocal axes of the conventional cell.", "The remaining notes are on the crystal's structure and ground state.", "Without spin–orbit coupling, the gap in r²SCAN+rVV10 of a halide of Tl or Pb is typically about 10% too narrow.", "With spin–orbit coupling a gap in r²SCAN+rVV10 is usually too narrow, so it needn't be nearer the real one than the gap without."], "caution": "The crystal's structure or ground state is in some doubt; see the notes after the results.", "structure": {"cell": {"a": 13.508, "b": 14.867, "c": 4.533}, "sites": [["Tl", "2a", 0, 0, 0], ["Tl", "4g", 0.1129, 0.3546, 0], ["Cd", "4h", 0.2253, 0.6051, 0.5], ["I", "2d", 0, 0.5, 0.5], ["I", "4g", 0.1513, 0.6989, 0], ["I", "4h", 0.075, 0.1802, 0.5], ["I", "4h", 0.2011, 0.9306, 0.5]], "relaxed_in": "r²SCAN+rVV10", "starting_structure": "a calculated one from the Materials Project"}, "values": {"electron_mass_mₑ": 0.3, "electron_masses_by_direction_mₑ": {"along c": 0.25, "along b": 0.32, "along a": 0.34}, "electron_density_of_states_mass_mₑ": 0.29, "effective_density_of_conduction_states_at_300_K_per_cm3": 4e+18, "conduction_bottom_at": "Γ", "distance_to_the_next_conduction_band_eV": 0.73, "hole_mass_mₑ": 0.9, "hole_masses_by_direction_mₑ": {"along b": 0.57, "along c": 0.75, "along a": 4.3}, "hole_density_of_states_mass_mₑ": 1.5, "effective_density_of_valence_states_at_300_K_per_cm3": 4.8e+19, "valence_top_at": "zone-boundary point k = (0.5, 0.5, 0)", "distance_to_the_next_valence_band_eV": 0.0}, "ground_state": {"method": "r²SCAN+rVV10", "program": "dft", "energy_above_hull_meV_per_atom": 12, "magnetic_order": "none"}, "notes_on_the_results": {"notes": ["Two bands meet at the valence top, to within 5 meV.", "The remaining notes are on the crystal's structure and ground state.", "The ground state's band edges weren't searched for again with spin–orbit coupling, so its gap with that may be too wide."]}, "run_times": {"this_property": ["r²SCAN+rVV10 single point with band energies, 6 runs (24 atoms, 12 k-points): from 25 s (bands at 20 k-points) to 4.8 min (bands at 320 k-points) on 16 vCPUs (Intel Xeon), summing to 16 min.", "BoltzTraP2, band interpolation and Boltzmann transport (24 atoms, 6 bands, 454 irreducible k-points): 8 s on 4 vCPUs (AMD EPYC).", "Together these used 4.3 vCPU-hours."]}}